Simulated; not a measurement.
{"formula": "PtInTeO6", "space_group": "P4_2nm", "property": "electric field gradients and quadrupole couplings", "method": {"name": "r²SCAN", "program": "dft", "known_error": "In our tests on 74 crystals, 83 quadrupole couplings of various elements lay typically 10% from the measured ones, and within 25% four times in five, though small ones can be far off."}, "notes": ["The gradients are for atoms at rest. Vzz is the tensor's principal value of largest size. A coupling is the size of eQVzz/h, for the isotope's tabulated quadrupole moment Q (Stone, IAEA, INDC(NDS)-0833, 2021). A site's number counts its element's sites in the structure's order.", "Spin–orbit coupling is left out, which can move the gradients at and beside Pt, In and Te. In our tests it moved some heavy elements' by next to nothing, and Bi's in Bi₂Se₃ by over half."], "caution": "Some of these results are doubtful; see the notes after them.", "values": {"sites": {"Pt": {"Vzz_1e21_V_per_m2": null}, "In": {"Vzz_1e21_V_per_m2": -6.39, "asymmetry": 0.67, "Vzz_axis": "along c", "isotope": "115In", "quadrupole_coupling_size_MHz": 119, "highest_NQR_line_MHz": 19.1}, "Te": {"Vzz_1e21_V_per_m2": -5.06, "asymmetry": 0.35}, "O1": {"Vzz_1e21_V_per_m2": -14.0, "asymmetry": 0.58, "isotope": "17O", "quadrupole_coupling_size_MHz": 8.67, "highest_NQR_line_MHz": 2.46}, "O2": {"Vzz_1e21_V_per_m2": -14.0, "asymmetry": 0.89, "isotope": "17O", "quadrupole_coupling_size_MHz": 8.65, "highest_NQR_line_MHz": 2.33}, "O3": {"Vzz_1e21_V_per_m2": -15.0, "asymmetry": 0.86, "isotope": "17O", "quadrupole_coupling_size_MHz": 9.3, "highest_NQR_line_MHz": 2.52}}}, "structure": {"cell": {"a": 4.785, "c": 9.613}, "sites": [["Pt", "2a", 0, 0, 0], ["In", "2a", 0, 0, 0.3343], ["Te", "2a", 0, 0, 0.6655], ["O", "4c", 0.1821, 0.1821, 0.8333], ["O", "4c", 0.197, 0.197, 0.1614], ["O", "4c", 0.198, 0.198, 0.5097]], "relaxed_in": "r²SCAN", "starting_structure": "a calculated one from the Alexandria database"}, "ground_state": {"method": "r²SCAN", "program": "dft", "energy_above_hull_meV_per_atom": 115, "magnetic_order": "none"}, "notes_on_the_results": {"notes": ["In 10²¹ V/m², Vzz comes out as −16.0 (asymmetry 0.18) at Pt. That isn't given as a value, since it's what is left of large parts that cancel, on which our codes have disagreed.", "By Löwdin's projections, In's p orbital along the axis of Vzz holds 0.41 electrons, and the two across it 0.39 each on average. These counts move charge from anions to cations, so they compare only between sites with like neighbours, and to about 0.03 electron. In our tests an imbalance of under 0.2 electron followed the gradient poorly.", "At Te, O1, O2 and O3, a coarser mesh of k-points may change the gradient by up to a quarter, or by 0.04 × 10²¹ V/m² where it is small.", "Where the asymmetry is near 1, Vzz's sign and axis say little."]}, "run_times": {"this_property": ["r²SCAN single point with electric field gradients (18 atoms, 968 k-points): 19 s on 16 vCPUs (AMD EPYC).", "r²SCAN single point with electric field gradients (18 atoms, 432 k-points): 34 s on 4 vCPUs (AMD EPYC).", "r²SCAN single point (18 atoms, 432 k-points): 48 s on 4 vCPUs (AMD EPYC).", "Together these used 11 vCPU-minutes."]}}